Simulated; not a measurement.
{"material": "amorphous Sb₄₀S₃₂Se₂₈", "nominal_atomic_percent": {"S": 32.0, "Sb": 40.0, "Se": 28.0}, "how_its_cells_were_made": "A learned potential (a NEP) cooled 6 melts of about 100 atoms (starting temperature 1200 K) at 0.7 K/ps, under 0.3 GPa, and another, PET-MAD, annealed them. VASP, in r²SCAN+rVV10 without spin, then relaxed each glass's atoms and volume at 0 K. The melts were cooled under a load, which was chosen to bring six trial glasses near their measured densities. So fast a quench leaves more disorder than a real glass has, and the composition may really crystallise or unmix.", "cell": "Number 2 of 6. One cell's values scatter about the glass's.", "atoms_in_the_cell": {"S": 32, "Sb": 40, "Se": 28}, "structure": {"method": "A learned potential's quench, last relaxed in r²SCAN+rVV10 by our DFT code.", "cubic_cell_side_angstrom": 14.249, "positions_angstrom": {"S": [[5.89, 10.7, 11.39], [4.65, 14.04, 6.7], [0.96, 12.8, 4.44], [1.8, 2.85, 10.38], [8.98, 12.62, 4.5], [3.0, 0.91, 2.84], [2.48, 4.5, 2.45], [2.92, 11.34, 13.33], [4.81, 5.15, 10.86], [5.8, 3.12, 2.26], [0.0, 10.97, 1.41], [7.64, 10.25, 6.97], [11.96, 13.99, 6.01], [9.86, 5.55, 4.93], [8.29, 6.15, 1.38], [9.02, 8.76, 3.98], [3.51, 9.79, 8.3], [13.35, 6.48, 0.4], [11.1, 13.03, 1.71], [10.91, 3.59, 2.0], [2.91, 8.3, 11.63], [13.42, 7.39, 3.64], [9.42, 10.16, 12.47], [12.27, 5.91, 7.48], [7.02, 2.86, 6.12], [12.45, 10.71, 4.53], [0.27, 8.69, 6.62], [0.7, 11.12, 9.94], [8.13, 8.08, 9.69], [2.89, 7.14, 4.5], [5.59, 8.09, 2.81], [10.22, 6.75, 12.66]], "Sb": [[1.63, 8.67, 9.52], [8.27, 8.63, 1.63], [2.29, 5.24, 10.95], [11.86, 1.79, 3.51], [10.13, 12.41, 6.68], [9.4, 0.52, 9.91], [4.71, 8.73, 5.07], [8.87, 3.86, 3.38], [1.38, 2.61, 3.62], [12.27, 8.44, 5.57], [5.6, 3.03, 11.81], [0.51, 2.81, 13.2], [9.29, 10.25, 10.01], [6.34, 5.71, 14.13], [6.15, 12.26, 9.52], [13.12, 14.14, 11.02], [4.47, 9.7, 1.09], [5.32, 1.48, 5.02], [2.42, 13.14, 0.74], [7.54, 10.68, 4.59], [6.73, 13.93, 2.02], [3.55, 1.23, 8.38], [0.15, 3.04, 8.44], [1.04, 9.78, 13.71], [12.1, 5.18, 12.96], [9.58, 13.18, 14.04], [13.12, 13.61, 0.44], [11.62, 6.68, 2.14], [8.36, 7.65, 7.22], [5.29, 8.39, 10.71], [10.76, 3.99, 6.63], [2.26, 11.95, 8.35], [3.86, 2.32, 0.98], [6.06, 4.17, 7.98], [13.6, 12.16, 6.16], [11.46, 8.9, 12.9], [4.55, 4.93, 3.76], [1.18, 6.41, 6.24], [11.2, 6.58, 9.62], [1.19, 10.47, 3.5]], "Se": [[1.08, 0.73, 7.55], [2.82, 6.34, 8.16], [12.98, 3.4, 5.27], [7.52, 13.53, 11.31], [14.08, 2.62, 1.46], [11.8, 1.02, 12.98], [13.44, 6.27, 10.99], [11.17, 12.85, 9.81], [13.09, 11.9, 12.76], [1.82, 0.59, 12.89], [7.63, 11.74, 1.01], [6.49, 8.07, 13.05], [10.92, 9.23, 1.25], [8.39, 5.08, 8.47], [8.31, 1.12, 0.61], [11.64, 9.19, 9.43], [2.27, 4.7, 13.51], [4.87, 14.12, 0.1], [2.37, 8.23, 1.16], [3.72, 13.43, 10.13], [9.6, 1.75, 4.76], [3.66, 11.44, 2.94], [6.49, 2.07, 9.57], [3.53, 3.35, 5.68], [5.95, 6.92, 6.5], [7.77, 4.21, 12.55], [12.3, 2.36, 9.65], [8.47, 14.18, 7.58]]}}, "density": {"method": "The volume that VASP's r²SCAN+rVV10 gave after the learned potential's quench.", "known_error": "It was about 4% under the measured density in 32 chalcogenide glasses and films.", "g_per_cm3": 4.65}, "thermal_conductivity": {"method": "Calculated by the harmonic theory of Allen and Feldman, in r²SCAN+rVV10 without spin, by our plane-wave PAW DFT code. That relaxed the cell's atoms again at its volume, to 0.003 eV/Å, and found its force constants by perturbation theory, at 300 eV and Γ. They were interpolated to 4×4×4 wavevectors, with the long-ranged forces of the Born charges. A mode's diffusivity sums its couplings to the others by the heat flux, and we gave that sum's delta function a Gaussian's standard deviation of 0.41 meV, which is four spacings of the lower half of the modes. The modes have Bose–Einstein statistics, and the structure is frozen at every temperature. Anharmonicity, the long free paths of sound waves, any electrons' heat and a film's interfaces are left out.", "known_error": "It usually reads low, and it failed its check on changes. For about 35 chalcogenide glasses and films at room temperature, it gave a median of about 0.75 of the measured value, and 0.6 to 1.15 for eight in ten. Most bulk selenides read about 0.7, as did Ge₂Sb₂Te₅, the best-measured film, while one laboratory's films and two Te-rich glasses mostly read high. It followed the changes among bulk Ge–Ga–Se glasses, but among like tellurides it did worse than assuming none. Other temperatures are unchecked, and many such glasses soften or crystallise below 600 K.", "at_300_k_w_per_m_k": 0.172, "along_x_y_and_z_at_300_k_w_per_m_k": [0.169, 0.171, 0.175], "by_temperature_w_per_m_k": {"100 K": 0.148, "150 K": 0.16, "200 K": 0.166, "250 K": 0.17, "300 K": 0.172, "400 K": 0.174, "500 K": 0.174, "600 K": 0.175}}, "dielectric_response": {"method": "Perturbation theory in r²SCAN+rVV10 by our DFT code, on one shifted k-point, with the ions' part from the harmonic modes at Γ. One soft mode can dominate that part in a cell.", "known_error": "These weren't checked against measurements, and defect levels in a quenched cell's gap can inflate them. In 99 chalcogenide cells the electronic constant was a median 6% above that of a method in VASP, and the static one 9%.", "electronic_dielectric_constant": 9.25, "static_dielectric_constant": 23.4, "mean_born_charges_e": {"S": -2.19, "Sb": 3.21, "Se": -2.07}}, "run_times": ["r²SCAN+rVV10 relaxation, perturbation theory with a field and Allen–Feldman sums in our DFT code (100 atoms): 953 s on 16 vCPUs (AMD EPYC)."]}